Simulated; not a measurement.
{"formula": "Sc2Co2Sn", "space_group": "Cmmm", "property": "Mössbauer parameters", "of": {"nucleus": "119Sn"}, "method": {"name": "r²SCAN", "program": "dft", "known_error": "In our tests its isomer shifts missed 27 measured ones by 0.12 mm/s on average, and its splittings were typically a quarter off, and too large for tin(II)."}, "notes": ["The parameters are for atoms at rest. Velocities are for the γ ray of 23.87 keV. The splitting has the sign of eQVzz, for the excited level's tabulated quadrupole moment Q of −132 mb (Stone, IAEA, INDC(NDS)-0833, 2021).", "The hyperfine field rests on the calculated magnetic order, leaves out its orbital and dipolar parts, and isn't given as a value. At Sb in Pd₂MnSb it was 15% too large (Phys. Rev. C 13, OSTI 7362589).", "The isomer shift is against CaSnO₃ or SnO₂, from the density at the nucleus by a straight line that is fitted to the measured shifts of 27 sites. How well it ranks similar crystals hasn't been tested.", "Spin–orbit coupling is left out, which can move the gradients at and beside Sn. In our tests it moved some heavy elements' by next to nothing, and Bi's in Bi₂Se₃ by over half.", "The gradients are those of the magnetic state, whose order, uneven filling of the orbitals or slight distortion can give a site a gradient or an asymmetry that the structure's symmetry forbids.", "The remaining notes are on the crystal's structure and ground state.", "r²SCAN puts the magnetic metals Cr, Fe and Co too low in energy beside many of their compounds, so one that has been made can seem unstable, most of all where that element is among its competing phases.", "r²SCAN can give a metal moments that are too large, or that the real one lacks, and can choose the wrong order."], "caution": "The crystal's structure or ground state is in some doubt; see the notes after the results.", "structure": {"cell": {"a": 3.708, "b": 13.7, "c": 3.45}, "sites": [["Sc", "4i", 0, 0.1361, 0], ["Co", "4j", 0, 0.3015, 0.5], ["Sn", "2c", 0.5, 0, 0.5]], "relaxed_in": "r²SCAN", "starting_structure": "a calculated one from the Alexandria database"}, "values": {"sites": {"Sn": {"isomer_shift_mm_per_s": 1.83, "quadrupole_splitting_mm_per_s": 1.5, "Vzz_1e21_V_per_m2": -17.8, "asymmetry": 0.3, "Vzz_axis": "along b (towards a neighbouring Co)", "contact_hyperfine_field_T": null}}}, "ground_state": {"method": "r²SCAN", "program": "dft", "energy_above_hull_meV_per_atom": 62, "magnetic_order": "ferromagnetic", "kind_of_order_is_decided_in_this_method": false}, "notes_on_the_results": {"notes": ["At Sn the calculation gives a contact hyperfine field of +3.9 T, counted as positive along the crystal's net spin moment.", "By Löwdin's projections, Sn's valence shell holds 1.47 s and 3.23 p electrons, of which the p orbital along the axis of Vzz holds 1.21 electrons, and the two across it 1.01 each on average. These counts move charge from anions to cations, so they compare only between sites with like neighbours, and to about 0.03 electron. In our tests an imbalance of under 0.2 electron followed the gradient poorly. In a few test crystals an s electron was worth about +3.6 mm/s of shift, and a p electron −0.4.", "The remaining notes are on the crystal's structure and ground state.", "The magnetic order is undecided, since the lowest states are too close to rank with confidence."]}, "run_times": {"this_property": ["r²SCAN single point with electric field gradients, 2 runs (5 atoms, spin-polarised): 23 s (2,160 k-points) and 1.9 min (4,352 k-points) on 16 vCPUs.", "r²SCAN single point (5 atoms, 1,080 k-points, spin-polarised): 2.2 min on 4 vCPUs (Intel Xeon).", "Together these used 45 vCPU-minutes."]}}